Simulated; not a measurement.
{"formula": "Mg3ZnO4", "space_group": "Cmmm", "property": "point defect", "of": {"defect": "interstitial O"}, "method": {"name": "HSE06 supercell at one k-point, with the atoms held where r²SCAN left them after a search in PBEsol, and corrected for its size", "program": "VASP 6.6.1, with our DFT code for the band gap and the permittivities, and pydefect 0.10.1 for the correction"}, "notes": ["Charges from +2 to −2 were calculated, in a supercell of 96 atoms whose images lie 10.3 Å apart. There, at one mean-value k-point, away from Γ, VASP relaxed 16 defect structures with PBEsol, and then, with r²SCAN, the best at each charge that the defect held. A relaxation stops, often at its first step in the second functional, once it is predicted to gain under 4 meV more in the first or 8 meV in the second, and that gain is counted. One that runs out of steps may have up to 50 meV left. The size correction (after Kumagai and Oba) uses a static permittivity of 12.0 to 12.8 by axis.", "Each charge's spin was chosen at a k-point that splits degenerate levels, and in PBEsol unless another came close there, so a higher one may be the true one. Only its likeliest places were calculated, so a lower one may have been missed. Only the nearest neighbours are listed, so longer bonds may be left out.", "The remaining notes are on the crystal's structure and ground state.", "The gap in r²SCAN is typically 20 to 30% too narrow, by our tests."], "caution": "Some of these results are doubtful; see the notes after them.", "values": {"host_band_gap_eV": 5.29, "stable_charges": [1, 0, -2], "transition_levels": [{"charges": "+1/0", "above_valence_band_eV": 0.39, "below_conduction_band_eV": 4.9}, {"charges": "0/-2", "above_valence_band_eV": 4.41, "below_conduction_band_eV": 0.88}]}, "structure": {"cell": {"a": 5.965, "b": 8.44, "c": 2.987}, "sites": [["Mg", "2a", 0, 0, 0], ["Mg", "4f", 0.25, 0.25, 0.5], ["Zn", "2b", 0.5, 0, 0], ["O", "4h", 0.2452, 0, 0.5], ["O", "4i", 0, 0.2473, 0]], "relaxed_in": "r²SCAN", "starting_structure": "a calculated one from the Alexandria database"}, "ground_state": {"method": "r²SCAN", "program": "our DFT code", "energy_above_hull_meV_per_atom": 24, "magnetic_order": "none"}, "notes_on_the_results": {"notes": ["VASP then ran HSE06 on five of the defect's structures and on the perfect cell, with the atoms held. Those are the states that were stable in r²SCAN or might become so, and the hybrid hasn't tested any other charge. The valence-band top is the perfect cell's highest level, moved by r²SCAN's step from its k-point to the true top, and the gap of 5.3 eV is HSE06's by our DFT code.", "As the Fermi level rises through the gap, the defect's charge goes from +1 to 0, then −2. (+1/0) lies 0.39 eV above the valence-band top and 4.90 eV below the conduction-band bottom. (0/−2) lies 4.41 eV above the valence-band top and 0.88 eV below the conduction-band bottom. It takes more than one electron at once (negative U), and there the charge −1 lies 0.32 eV higher.", "Counting from the valence-band top, the study from r²SCAN's energies, in the same gap, has (+1/0) at 1.01 eV; (0/−2) at 4.39 eV.", "At a charge of −2, it has 2 Zn at 1.83 Å and 2 Mg at 1.86 Å. At a charge of 0, it has 1 O at 1.44 Å. At a charge of +1, with one unpaired electron and 46% of the atoms' spin on two O, it has 1 O at 1.40 Å, and one O atom has moved 0.7 Å away from it.", "At a charge of +1, HSE06 leaves a force of 2.1 eV/Å, net of any in the perfect cell, on an atom, so that state might gain up to some tenths of an eV by relaxing.", "HSE06 often makes so wide a gap too narrow, by a few tenths of an eV or, in the widest, by over 2 eV, so levels may lie further from one edge or both than is given, and one just inside the true gap may be missed.", "Another form of this crystal is 1 meV per atom lower, so this one may be unstable to a distortion that this supercell can't hold."], "on_the_method": {"known_error": "This sort of defect wasn't checked systematically, but donors' levels deeper than 0.1 eV were 0.3 eV from measured ones on average, and anion vacancies' 0.5 eV."}}, "run_times": {"this_property": ["Our DFT code, r²SCAN single point (8 atoms, 120 k-points): 3 s on 4 vCPUs (AMD EPYC).", "Our DFT code, HSE06 single point with band energies (8 atoms, 105 k-points, bands at 4 k-points): 17 s on 16 vCPUs (Intel Xeon).", "Our DFT code, r²SCAN single point with band energies (8 atoms, 250 k-points, bands at 4 k-points): 4 s on 4 vCPUs (AMD EPYC).", "Our DFT code, r²SCAN DFPT Γ-point phonons, permittivity and Born charges with their ground state (8 atoms, 120 k-points, further k-points of its own for the field's response): 10 s on 16 vCPUs (AMD EPYC).", "pydefect, finite-size charge corrections, 19 runs: 2 to 4 s each on 4 vCPUs (AMD EPYC), summing to 48 s.", "Its runs, timed or not, include those on the perfect crystal, and the semilocal search for the defect's structures."]}}